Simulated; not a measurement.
{"formula": "RbBi2F8", "space_group": "C2/m", "property": "electric field gradients and quadrupole couplings", "method": {"name": "r²SCAN", "program": "dft", "known_error": "In our tests on 74 crystals, 83 quadrupole couplings of various elements lay typically 10% from the measured ones, and within 25% four times in five, though small ones can be far off."}, "notes": ["The gradients are for atoms at rest. Vzz is the tensor's principal value of largest size. A coupling is the size of eQVzz/h, for the isotope's tabulated quadrupole moment Q (Stone, IAEA, INDC(NDS)-0833, 2021, and for Bi arXiv:2503.19488). A site's number counts its element's sites in the structure's order. The gradients are calculated with harder PAW data than usual, which can change the gradients at elements other than Bi by about a tenth.", "Spin–orbit coupling is left out, which can move the gradients at and beside Bi. In our tests it moved some heavy elements' by next to nothing, and Bi's in Bi₂Se₃ by over half."], "caution": "Some of these results are doubtful; see the notes after them.", "structure": {"cell": {"a": 7.104, "b": 10.858, "c": 4.397, "beta": 98.2}, "sites": [["Rb", "2a", 0, 0, 0], ["Bi", "4h", 0, 0.3235, 0.5], ["F", "4g", 0, 0.2699, 0], ["F", "4i", 0.4096, 0, 0.238], ["F", "8j", 0.1903, 0.1443, 0.5578]], "relaxed_in": "r²SCAN", "starting_structure": "a calculated one from the Alexandria database"}, "values": {"sites": {"Rb": {"Vzz_1e21_V_per_m2": -0.49, "asymmetry": 0.12, "isotope": "87Rb", "quadrupole_coupling_size_MHz": 1.58, "highest_NQR_line_MHz": 0.791}, "Bi": {"Vzz_1e21_V_per_m2": 8.25, "asymmetry": 0.5, "Vzz_axis": "at 31° to its shortest bond (to F)", "isotope": "209Bi", "quadrupole_coupling_size_MHz": 84.2, "highest_NQR_line_MHz": 13.7}, "F1": {"Vzz_1e21_V_per_m2": 13.6, "asymmetry": 0.05}, "F2": {"Vzz_1e21_V_per_m2": 12.0, "asymmetry": 0.43}, "F3": {"Vzz_1e21_V_per_m2": 8.94, "asymmetry": 0.33}}}, "ground_state": {"method": "r²SCAN", "program": "dft", "energy_above_hull_meV_per_atom": 49, "magnetic_order": "none"}, "notes_on_the_results": {"notes": ["By Löwdin's projections, Bi's p orbital along the axis of Vzz holds 0.41 electrons, and the two across it 0.43 each on average. These counts move charge from anions to cations, so they compare only between sites with like neighbours, and to about 0.03 electron. In our tests an imbalance of under 0.2 electron followed the gradient poorly.", "At Rb, F1, F2 and F3, a coarser mesh of k-points may change the gradient by up to a quarter, or by 0.04 × 10²¹ V/m² where it is small.", "The remaining notes are on the crystal's structure and ground state.", "The ground state's Fermi level lies about 0.7 eV below a gap of about 4.8 eV, with 1 hole between them for every 11 atoms.", "By the formula's charges, its Bi has a partly filled s shell, so in the real crystal those ions may split into two valences and open a gap. In our tests BaBiO₃, SrBiO₃ and BiO₂ were metals with one Bi site, but had gaps in lower forms with two."]}, "run_times": {"this_property": ["r²SCAN single point with electric field gradients, 2 runs (11 atoms, 800 eV cutoff): 26 s (1,080 k-points) and 26 s (540 k-points) on 16 vCPUs.", "r²SCAN single point (11 atoms, 540 k-points): 15 s on 16 vCPUs (Intel Xeon).", "Together these used 18 vCPU-minutes."]}}